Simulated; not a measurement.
{"formula": "Pb4Zr3TiO12", "space_group": "Cm", "property": "electric field gradients and quadrupole couplings", "method": {"name": "r²SCAN", "program": "dft", "known_error": "In our tests on 74 crystals, 83 quadrupole couplings of various elements lay typically 10% from the measured ones, and within 25% four times in five, though small ones can be far off."}, "notes": ["The gradients are for atoms at rest. Vzz is the tensor's principal value of largest size. A coupling is the size of eQVzz/h, for the isotope's tabulated quadrupole moment Q (Stone, IAEA, INDC(NDS)-0833, 2021). A site's number counts its element's sites in the structure's order.", "Spin–orbit coupling is left out, which can move the gradients at and beside Pb. In our tests it moved some heavy elements' by next to nothing, and Bi's in Bi₂Se₃ by over half.", "We haven't compared a gradient at Pb1, Pb2 and Pb3 with measurement, so the known error doesn't cover it.", "The remaining notes are on the crystal's structure and ground state.", "In a wide-gap oxide of Ti, V, Nb, Ta, Mo or W, the gap in r²SCAN is typically 0 to 15% below the measured edge of absorption, by our tests.", "With spin–orbit coupling a gap in r²SCAN is usually too narrow, so it needn't be nearer the real one than the gap without."], "caution": "Some of these results are doubtful; see the notes after them.", "structure": {"cell": {"a": 11.717, "b": 11.62, "c": 4.187, "beta": 91.04}, "sites": [["Pb", "2a", 0, 0, 0], ["Pb", "2a", 0.4882, 0, 0.0007], ["Pb", "4b", 0.2388, 0.2431, 0.9941], ["Zr", "2a", 0.7169, 0, 0.5518], ["Zr", "4b", 0.4684, 0.2524, 0.5506], ["Ti", "2a", 0.2217, 0, 0.5313], ["O", "2a", 0.2031, 0, 0.1003], ["O", "2a", 0.697, 0, 0.0725], ["O", "4b", 0.0772, 0.3811, 0.5991], ["O", "4b", 0.085, 0.1171, 0.6028], ["O", "4b", 0.324, 0.1224, 0.5955], ["O", "4b", 0.3277, 0.3656, 0.5997], ["O", "4b", 0.4475, 0.2468, 0.0699]], "relaxed_in": "r²SCAN", "starting_structure": "a calculated one from the Open Quantum Materials Database"}, "values": {"sites": {"Pb1": {"Vzz_1e21_V_per_m2": -31.1, "asymmetry": 0.12}, "Pb2": {"Vzz_1e21_V_per_m2": -25.3, "asymmetry": 0.11}, "Pb3": {"Vzz_1e21_V_per_m2": -25.8, "asymmetry": 0.17}, "Zr1": {"Vzz_1e21_V_per_m2": 3.27, "asymmetry": 0.2, "isotope": "91Zr", "quadrupole_coupling_size_MHz": 13.9, "highest_NQR_line_MHz": 4.14}, "Zr2": {"Vzz_1e21_V_per_m2": 7.65, "asymmetry": 0.63, "isotope": "91Zr", "quadrupole_coupling_size_MHz": 32.5, "highest_NQR_line_MHz": 9.16}, "Ti": {"Vzz_1e21_V_per_m2": 3.98, "asymmetry": 0.27, "Vzz_axis": "at 36° to its shortest bond (to O)", "isotope": "49Ti", "quadrupole_coupling_size_MHz": 23.7, "highest_NQR_line_MHz": 5.05}, "O1": {"Vzz_1e21_V_per_m2": -1.32, "asymmetry": 0.97, "isotope": "17O", "quadrupole_coupling_size_MHz": 0.817, "highest_NQR_line_MHz": 0.217}, "O2": {"Vzz_1e21_V_per_m2": 2.04, "asymmetry": 0.67, "isotope": "17O", "quadrupole_coupling_size_MHz": 1.26, "highest_NQR_line_MHz": 0.353}, "O3": {"Vzz_1e21_V_per_m2": 1.96, "asymmetry": 0.67, "isotope": "17O", "quadrupole_coupling_size_MHz": 1.22, "highest_NQR_line_MHz": 0.34}, "O4": {"Vzz_1e21_V_per_m2": 1.51, "asymmetry": 0.73, "isotope": "17O", "quadrupole_coupling_size_MHz": 0.934, "highest_NQR_line_MHz": 0.258}, "O5": {"Vzz_1e21_V_per_m2": -1.62, "asymmetry": 0.41, "isotope": "17O", "quadrupole_coupling_size_MHz": 1.0, "highest_NQR_line_MHz": 0.291}, "O6": {"Vzz_1e21_V_per_m2": 2.19, "asymmetry": 0.5, "isotope": "17O", "quadrupole_coupling_size_MHz": 1.36, "highest_NQR_line_MHz": 0.39}, "O7": {"Vzz_1e21_V_per_m2": 2.03, "asymmetry": 0.47, "isotope": "17O", "quadrupole_coupling_size_MHz": 1.25, "highest_NQR_line_MHz": 0.362}}}, "ground_state": {"method": "r²SCAN", "program": "dft", "energy_above_hull_meV_per_atom": 34, "magnetic_order": "none"}, "notes_on_the_results": {"notes": ["Where the asymmetry is near 1, Vzz's sign and axis say little."]}, "run_times": {"this_property": ["r²SCAN single point with electric field gradients (20 atoms, 135 k-points): 16 s on 16 vCPUs (AMD EPYC)."]}}